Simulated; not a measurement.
{"material": "amorphous SiO₂/largely crystalline HfO₂ with an oxide layer of 50% Sc and 50% W", "family": "dipole layers between amorphous silica and largely crystalline hafnia", "design": {"dopant": "W", "codopant": "Sc", "share": 50}, "added_cations_1e14_per_cm2": {"Sc": 3.63, "W": 3.63}, "method": "Learned potentials made this structure. NEP89 quenched the two films, and PET-MAD relaxed them, and then, with every mass set to 25 u, melted the middle of the stack at 5000 K, held it at 3200 K for 4.5 ps, cooled it to 1400 K in 9 ps and then to 100 K, and relaxed it. r²SCAN at 500 eV (PAW, Γ point, dipole correction) then relaxed it for up to 12 steps, towards 0.12 eV/Å. Atoms tagged 0 stayed where the potentials put them, and those tagged 2 moved as one body. The undoped stacks' and crystalline oxides' values were calculated beforehand in the DFT code, with the same PAW files. A threshold shift is the vacuum step of a blank, which is the same stack with a layer of HfO₂, less this stack's.", "check_against_measurements": "This method missed its check: for six elements, differences between mean shifts were 0.32 V off, where 0.25 was allowed and predicting no change gives 0.44. That supports a large change's direction, and not its size. The other quantities are unchecked. Measured with Sc alone, in other stacks: −0.05 V for a whole film of its oxide, with fixed charge taken out (Adachi et al., ECS Transactions 11(4), 157, 2007). No measured shift was compared for W.", "limits": "There is no silicon channel, gate metal or fixed charge, and the layer was put at the interface by hand. The potentials have no explicit long-range electrostatics. PET-MAD's energies favour large dipoles more than r²SCAN's do, so it probably exaggerates differences between layers. The slab's free faces can set its gap. The melt's height is fixed by an assumed volume for each oxide, which the added thickness mostly repeats.", "note": "This is one small glass. Its step scatters from glass to glass by 0.6 to 1.2 V, depending on the layer, so only the mean of many is a prediction. A state's shares are as the DFT code divides it among the atoms, and another division would give other shares.", "zero_of_the_shifts": "The blank only adds HfO₂ to HfO₂, which should shift nothing, yet its vacuum step lies 0.26 ± 0.05 V from that of the stack with no layer, for an unknown cause. So the zero of these shifts is unsure by about that much, and those from the blank were mostly more negative than the measured ones. This layer's mean shift is negative from the blank and positive from the stack with no layer, so the calculation doesn't show which way it moves a threshold.", "threshold_shift_of_all_cells_V": {"mean": -0.121, "standard_error": 0.074, "cells": 128, "mean_from_the_stack_with_no_layer": 0.144}, "r2SCAN": {"vacuum_step_hafnia_less_silica_eV": -1.089, "slab_gap_eV": 2.724, "highest_filled_state_shares": {"Si": 0.0, "O": 0.95, "Hf": 0.05, "Sc": 0.0, "W": 0.0}, "lowest_empty_state_shares": {"Si": 0.01, "O": 0.37, "Hf": 0.0, "Sc": 0.02, "W": 0.59}, "threshold_shift_V": -0.694, "largest_force_left_eV_per_angstrom": 0.033, "dopants": {"Sc": {"effective_coordination_number": 4.52, "oxygen_bond_angstrom": 2.067, "share_of_its_oxygens_on_Si": 0.38, "share_of_its_oxygens_on_Hf": 0.44}, "W": {"effective_coordination_number": 4.22, "oxygen_bond_angstrom": 1.818, "share_of_its_oxygens_on_Si": 0.25, "share_of_its_oxygens_on_Hf": 0.19}}, "Si_O_Si_bridges": 43, "oxygens_on_one_Si": 10, "O_O_bonds": 0}, "structure_from_the_learned_potentials": {"cell_angstrom": [10.5, 10.5, 30.0], "elements": "Si Si Si O O Si O Si O O O O O Si O Si O Si O O O Si O O Si O O O O O Si Si Si O Si Si O Si O O O O Si O Si O O O O O Si Si O O O Si Si O O O Si O O Si O O O O O O O O O O Hf O Hf Hf Hf O O Hf O O O O O O Hf Hf O Hf Hf O O Hf Hf O O Hf Hf Hf O O O Hf O Hf O Hf Hf O O O O O Hf O O Hf O O O O O O O O O O Hf O O O O O Hf O O Hf O O O Hf O O Sc O O O O O W Sc O O O O Sc O O Sc W O O W O O O W", "tags": "01111111100001010101110111110010001100111110011111000000000100001001011121112222112112211221212212122121211122121112112211112121121122212122222111111111111111111111111111", "positions_angstrom": [[6.223, 4.49, 6.667], [6.495, 3.968, 9.786], [8.639, 2.618, 11.035], [3.796, 2.556, 12.483], [6.168, 8.482, 13.643], [1.788, 5.517, 10.474], [0.871, 5.139, 9.228], [10.415, 6.809, 12.103], [9.831, 0.854, 19.008], [4.187, 0.811, 6.016], [7.568, 8.087, 6.118], [6.368, 3.982, 8.195], [7.666, 4.291, 5.919], [3.679, 6.177, 13.911], [9.73, 7.758, 7.599], [4.442, 1.101, 12.115], [4.166, 2.169, 8.21], [7.334, 0.263, 12.087], [9.373, 4.705, 7.853], [8.658, 1.093, 11.571], [3.786, 10.421, 13.024], [2.708, 9.175, 13.034], [4.89, 8.663, 6.471], [1.642, 9.675, 14.21], [2.962, 9.149, 17.263], [4.172, 5.264, 12.63], [8.907, 6.357, 12.127], [6.886, 9.694, 10.884], [3.679, 10.112, 8.31], [10.27, 10.38, 7.327], [6.956, 9.475, 9.211], [9.988, 9.17, 8.341], [6.169, 7.696, 6.927], [6.127, 0.39, 8.492], [7.838, 5.174, 12.084], [3.98, 3.973, 11.683], [9.416, 6.224, 5.57], [9.2, 7.764, 6.064], [9.91, 3.168, 10.208], [2.755, 4.272, 10.689], [3.258, 7.674, 13.347], [10.493, 7.863, 10.887], [1.448, 8.346, 10.333], [8.571, 9.499, 9.018], [10.389, 3.931, 8.866], [5.022, 6.425, 14.843], [7.394, 2.647, 10.021], [7.188, 5.229, 10.585], [2.378, 7.008, 10.146], [6.24, 0.408, 19.091], [9.216, 4.729, 6.223], [3.746, 9.859, 6.69], [6.428, 7.874, 8.55], [5.076, 3.48, 6.061], [2.205, 9.547, 6.149], [0.645, 10.102, 5.993], [0.906, 2.618, 6.324], [0.977, 9.071, 8.961], [0.717, 1.18, 5.522], [5.161, 3.735, 10.628], [3.995, 2.358, 6.59], [5.842, 6.102, 6.629], [2.51, 2.918, 6.198], [4.596, 0.791, 8.973], [4.257, 0.816, 10.533], [0.59, 2.769, 7.944], [10.373, 3.712, 5.647], [2.115, 9.242, 11.506], [10.183, 8.895, 5.298], [6.822, 7.3, 16.267], [6.037, 1.186, 12.368], [9.754, 4.914, 14.784], [9.72, 4.639, 22.88], [3.24, 2.11, 16.066], [8.151, 4.817, 19.195], [0.338, 7.859, 16.233], [0.971, 0.504, 23.172], [6.22, 8.412, 24.269], [2.716, 3.166, 24.272], [6.22, 9.886, 22.88], [0.991, 3.322, 20.879], [9.721, 2.181, 20.562], [6.219, 1.914, 22.687], [2.787, 0.673, 19.3], [1.023, 8.57, 20.77], [4.468, 1.869, 24.645], [0.97, 1.874, 24.645], [8.362, 4.506, 17.13], [6.126, 2.034, 20.466], [9.719, 3.168, 24.272], [2.721, 9.889, 22.886], [9.682, 7.474, 20.535], [6.216, 3.165, 24.271], [2.593, 3.446, 18.89], [0.97, 7.122, 24.645], [9.723, 8.417, 24.274], [4.501, 9.87, 19.5], [2.72, 1.916, 22.686], [8.048, 0.761, 20.93], [4.469, 0.502, 23.171], [4.467, 5.751, 23.165], [8.186, 10.108, 19.149], [6.223, 7.163, 22.683], [4.462, 5.952, 20.974], [7.965, 1.87, 24.643], [0.977, 10.053, 19.358], [2.697, 5.968, 19.138], [2.698, 2.181, 20.604], [7.97, 7.119, 24.638], [0.969, 5.756, 23.169], [6.121, 7.203, 20.467], [0.966, 4.316, 24.698], [0.739, 4.812, 17.151], [4.449, 3.263, 20.83], [9.814, 8.852, 18.975], [4.468, 4.31, 24.693], [0.977, 4.76, 19.381], [0.959, 6.047, 21.04], [9.726, 1.918, 22.688], [2.72, 8.415, 24.272], [6.224, 5.619, 19.022], [9.82, 3.536, 19.046], [7.776, 3.264, 20.453], [6.978, 5.593, 13.399], [7.968, 4.312, 24.694], [7.972, 6.045, 20.971], [9.722, 9.889, 22.885], [7.772, 8.518, 20.372], [5.473, 2.823, 18.589], [6.219, 4.636, 22.88], [2.709, 7.342, 20.601], [9.764, 6.078, 19.116], [4.471, 7.117, 24.638], [2.718, 7.166, 22.685], [9.73, 7.168, 22.686], [4.554, 0.734, 21.07], [7.968, 5.751, 23.167], [0.9, 0.785, 21.025], [2.716, 4.638, 22.883], [7.969, 0.501, 23.172], [4.472, 9.559, 24.696], [7.968, 9.561, 24.697], [0.972, 9.564, 24.702], [4.356, 4.585, 19.232], [0.456, 7.566, 13.414], [6.243, 1.258, 15.597], [1.592, 0.928, 15.587], [4.222, 4.951, 17.185], [7.994, 10.313, 16.97], [4.243, 10.186, 17.352], [4.418, 8.505, 20.967], [8.649, 7.941, 14.548], [7.94, 0.722, 15.427], [4.986, 6.834, 17.041], [2.706, 8.71, 18.868], [1.628, 10.095, 17.086], [8.697, 2.308, 15.619], [2.658, 5.294, 14.763], [4.868, 1.597, 17.068], [9.962, 10.414, 15.216], [0.679, 2.65, 15.82], [2.588, 4.109, 16.324], [6.819, 7.149, 14.479], [3.384, 7.881, 16.435], [8.396, 3.658, 12.273], [9.854, 3.989, 16.203], [5.446, 8.094, 18.729], [0.923, 5.587, 11.847], [7.817, 10.484, 13.668], [10.336, 8.633, 14.821]]}, "structure_after_r2SCAN": {"cell_angstrom": [10.5, 10.5, 30.0], "elements": "Si Si Si O O Si O Si O O O O O Si O Si O Si O O O Si O O Si O O O O O Si Si Si O Si Si O Si O O O O Si O Si O O O O O Si Si O O O Si Si O O O Si O O Si O O O O O O O O O O Hf O Hf Hf Hf O O Hf O O O O O O Hf Hf O Hf Hf O O Hf Hf O O Hf Hf Hf O O O Hf O Hf O Hf Hf O O O O O Hf O O Hf O O O O O O O O O O Hf O O O O O Hf O O Hf O O O Hf O O Sc O O O O O W Sc O O O O Sc O O Sc W O O W O O O W", "tags": "01111111100001010101110111110010001100111110011111000000000100001001011121112222112112211221212212122121211122121112112211112121121122212122222111111111111111111111111111", "positions_angstrom": [[6.223, 4.49, 6.667], [6.622, 3.883, 9.748], [8.688, 2.51, 10.958], [3.751, 2.544, 12.378], [6.049, 8.486, 13.644], [2.015, 5.494, 10.277], [0.91, 5.118, 9.194], [10.678, 6.576, 12.068], [9.589, 0.674, 18.694], [4.187, 0.811, 6.016], [7.568, 8.087, 6.118], [6.368, 3.982, 8.195], [7.666, 4.291, 5.919], [3.664, 6.089, 13.748], [9.73, 7.758, 7.599], [4.434, 1.086, 12.081], [4.166, 2.169, 8.21], [7.306, 0.208, 11.979], [9.373, 4.705, 7.853], [8.668, 0.977, 11.457], [3.784, 10.408, 13.0], [2.756, 9.116, 12.94], [4.89, 8.663, 6.471], [1.603, 9.543, 14.052], [2.797, 8.967, 16.972], [4.215, 5.228, 12.46], [9.254, 5.933, 11.997], [6.829, 9.621, 10.831], [3.679, 10.112, 8.31], [10.27, 10.38, 7.327], [6.946, 9.46, 9.175], [9.988, 9.17, 8.341], [6.169, 7.696, 6.927], [6.127, 0.39, 8.492], [7.952, 5.043, 11.989], [4.08, 3.92, 11.542], [9.416, 6.224, 5.57], [9.2, 7.764, 6.064], [9.984, 3.173, 10.244], [3.068, 4.295, 10.334], [3.309, 7.615, 13.217], [10.664, 7.707, 10.912], [1.537, 8.287, 10.257], [8.571, 9.499, 9.018], [10.389, 3.931, 8.866], [5.023, 6.264, 14.682], [7.554, 2.567, 9.824], [7.34, 5.155, 10.478], [2.508, 7.011, 9.915], [6.017, 0.287, 18.74], [9.216, 4.729, 6.223], [3.746, 9.859, 6.69], [6.428, 7.874, 8.55], [5.076, 3.48, 6.061], [2.205, 9.547, 6.149], [0.645, 10.102, 5.993], [0.906, 2.618, 6.324], [0.977, 9.071, 8.961], [0.717, 1.18, 5.522], [5.398, 3.547, 10.715], [3.995, 2.358, 6.59], [5.842, 6.102, 6.629], [2.51, 2.918, 6.198], [4.596, 0.791, 8.973], [4.225, 0.776, 10.514], [0.59, 2.769, 7.944], [10.373, 3.712, 5.647], [2.223, 9.197, 11.399], [10.183, 8.895, 5.298], [6.795, 7.214, 16.14], [6.039, 1.168, 12.286], [9.654, 4.643, 14.518], [9.484, 4.474, 22.556], [3.15, 1.976, 15.811], [7.923, 4.66, 18.853], [0.117, 7.744, 16.161], [0.735, 0.339, 22.849], [5.984, 8.248, 23.946], [2.48, 3.001, 23.948], [5.984, 9.722, 22.556], [0.742, 3.165, 20.538], [9.492, 2.021, 20.217], [5.983, 1.749, 22.363], [2.57, 0.513, 19.0], [0.816, 8.413, 20.449], [4.232, 1.704, 24.321], [0.734, 1.71, 24.321], [8.161, 4.442, 16.797], [5.916, 1.881, 20.162], [9.483, 3.003, 23.948], [2.485, 9.724, 22.562], [9.469, 7.3, 20.233], [5.98, 3.0, 23.947], [2.387, 3.291, 18.573], [0.734, 6.958, 24.321], [9.487, 8.252, 23.95], [4.294, 9.717, 19.206], [2.484, 1.752, 22.362], [7.805, 0.607, 20.618], [4.233, 0.338, 22.847], [4.231, 5.586, 22.841], [7.948, 9.915, 18.881], [5.987, 6.998, 22.359], [4.253, 5.788, 20.656], [7.729, 1.705, 24.319], [0.755, 9.883, 19.035], [2.479, 5.81, 18.843], [2.461, 2.024, 20.283], [7.734, 6.955, 24.314], [0.733, 5.591, 22.845], [5.916, 7.046, 20.175], [0.73, 4.152, 24.374], [0.588, 4.75, 16.878], [4.22, 3.094, 20.531], [9.584, 8.681, 18.701], [4.232, 4.146, 24.369], [0.758, 4.614, 19.059], [0.72, 5.894, 20.719], [9.49, 1.754, 22.364], [2.484, 8.25, 23.948], [6.002, 5.503, 18.682], [9.609, 3.356, 18.639], [7.583, 3.106, 20.119], [7.06, 5.67, 13.173], [7.732, 4.147, 24.37], [7.74, 5.87, 20.646], [9.486, 9.724, 22.561], [7.56, 8.359, 20.131], [5.314, 2.712, 18.309], [5.983, 4.471, 22.556], [2.49, 7.187, 20.291], [9.53, 5.907, 18.811], [4.235, 6.953, 24.314], [2.482, 7.001, 22.361], [9.494, 7.004, 22.362], [4.349, 0.575, 20.749], [7.732, 5.586, 22.843], [0.667, 0.629, 20.693], [2.48, 4.474, 22.559], [7.733, 0.336, 22.848], [4.236, 9.394, 24.373], [7.732, 9.396, 24.373], [0.736, 9.4, 24.378], [4.142, 4.43, 18.951], [0.539, 7.278, 13.461], [6.178, 1.103, 15.376], [1.509, 0.829, 15.371], [4.059, 4.809, 16.924], [7.851, 10.034, 16.724], [4.051, 10.028, 17.056], [4.197, 8.343, 20.665], [8.613, 7.849, 14.285], [7.874, 0.55, 15.263], [4.901, 6.668, 16.826], [2.529, 8.541, 18.572], [1.463, 9.921, 16.816], [8.628, 2.119, 15.578], [2.605, 5.189, 14.528], [4.765, 1.428, 16.817], [9.888, 10.28, 14.996], [0.599, 2.532, 15.661], [2.448, 3.966, 16.067], [6.767, 7.117, 14.358], [3.26, 7.693, 16.177], [8.284, 3.465, 12.219], [9.712, 3.842, 16.01], [5.306, 7.99, 18.449], [1.35, 5.522, 11.761], [7.782, 10.34, 13.51], [10.295, 8.483, 14.681]]}, "run_times": ["melt and quench of 2 cells with the learned potential PET-MAD, 64 runs (170 atoms): 4,254 to 5,451 s each on 4 vCPUs (AMD EPYC).", "r²SCAN relaxation, 128 runs (170 atoms): 150 to 1,060 s each on 16 vCPUs (AMD EPYC, Intel Xeon).", "HSE06 single point, 4 runs (170 atoms): 448 to 1,343 s each on 16 vCPUs (AMD EPYC, Intel Xeon)."]}